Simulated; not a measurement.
{"formula": "Zr5ZnAs3", "space_group": "P6_3/mcm", "property": "optical response and colour of a metal", "method": {"name": "r²SCAN", "program": "dft", "known_error": "In our tests on 21 metals, its reflectance near 633 nm missed the measured one by 4 percentage points in the median, but by 19 to 28 in copper, TiN and AuAl₂, and in an earlier test by 38 in VN."}, "notes": ["The spectrum is that of independent particles, without local fields or spin–orbit coupling. The free electrons' damping isn't calculated, but taken as 0.1 eV. The transitions between bands are smeared by 0.1 eV, and their lifetimes, which would smooth peaks and dips, are left out.", "A reflectance is a flat surface's at normal incidence, and the colour is that of its mirror reflection in daylight. They and ε are means over polarisations. The film is free-standing and has that mean ε, and the sunlight is AM1.5G. The sphere is far smaller than the wavelength, and a value for a range is a mean over photon energy.", "The lowest plasmon is taken as the first energy at which ε₁ rises through zero with an ε₂ under 2, or under 5 if that zero is sharp. The strongest peak of energy loss can lie far higher. Over 8 eV ε₁ often grazes zero, so the plasmon can be many eV wide, and another zero could have counted. Its energy hasn't been tested against measurement."], "structure": {"cell": {"a": 8.248, "c": 5.643}, "sites": [["Zr", "4d", "1/3", "2/3", 0], ["Zr", "6g", 0.2758, 0, 0.25], ["Zn", "2b", 0, 0, 0], ["As", "6g", 0.6177, 0, 0.25]], "relaxed_in": "r²SCAN", "starting_structure": "a guess, made by putting other elements into another crystal's structure, and relaxing or resizing it with learned potentials"}, "values": {"unscreened_plasma_energy_of_free_electrons_eV": 2.82, "least_unscreened_plasma_energy_over_polarisations_eV": 2.61, "polarisation_of_plasmon_and_onset": "along c", "lowest_plasmon_eV": 18.18, "interband_onset_eV": null, "reflectance_percent": {"450 nm": 45, "550 nm": 56, "633 nm": 58, "650 nm": 58}, "permittivity_at_633_nm": {"ε1": -1.3, "ε2": 23}, "interband_ε2": {"0.5 eV": 68, "0.75 eV": 50, "1 eV": 38, "1.25 eV": 38, "1.5 eV": 27, "2 eV": 22, "3 eV": 12, "5 eV": 11}, "plasmonic_quality_−ε1/ε2_at_633_nm": 0.06, "colour_CIELAB": {"L*": 79, "a*": -1, "b*": 10, "C*": 10}, "sunlight_absorbed_by_an_opaque_piece_percent": 43, "daylight_through_a_10_nm_film_percent": 24, "width_of_hyperbolic_range_eV": 0.0, "absorption_of_a_small_sphere_in_water_um2_per_um3": {"400 to 700 nm": 16, "700 to 1350 nm": 4.5}, "mean_interband_ε2_from_800_to_2500_nm": 43}, "ground_state": {"method": "r²SCAN", "program": "dft", "energy_above_hull_meV_per_atom": 83, "magnetic_order": "none"}, "notes_on_the_results": {"notes": ["The free electrons' plasma energy is 2.82 eV (2.6 across c and 3.2 along c). The plasmon is given for light polarised along c, where the crystal conducts best. That polarisation's ε₁ first rises through zero at 0.95 eV, but with an ε₂ of 49 that is too damped to count as a plasmon. The lowest zero that is sharp, or has little loss, is the plasmon at 18.18 eV.", "Up to 8 eV, the mean ε₂ of the transitions between bands has a local peak of 13 at 5.9 eV. For light polarised along c, the ε₂ of the transitions between bands is already over 1 at 0.3 eV, the lowest energy that is looked at, so no onset is given. A clear window, in which it stays under 1 just above the plasmon, is looked for only where the plasmon lies under 5 eV.", "At 633 nm, by axis, ε is 3.6 + 24i across c and −11 + 21i along c. Depending on the polarisation, it reflects 55% across c and 66% along c, a contrast of 12 points by the unrounded values.", "The absorption of a small sphere of it in water has no strong, clear peak between 0.5 and 5 eV, but rises to 39 μm² per μm³ by 5 eV. The sphere's plasmon needs ε₁ near −3.5 and a small ε₂.", "From 4.81 eV to 5.84 eV, ε₁ is negative for one polarisation and positive for another, and that is the widest of several such stretches. But to count as hyperbolic it has to be larger in size than ε₂ in both, and no such range is 0.05 eV wide. Within that stretch it comes nearest at 5.35 eV, where ε is 2.3 + 13i across c and −2.2 + 12i along c."]}, "run_times": {"this_property": ["r²SCAN single point with independent-particle optics (18 atoms, 216 k-points, 265 bands, k·p interpolation between the k-points): 5.1 min on 4 vCPUs (Intel Xeon)."]}}